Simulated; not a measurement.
{"what": "The passage of one Cl atom through monolayer 1H-WSe₂ with two Se vacancies, one in each face and as close as they can be.", "series": ["Non-metal atoms through monolayer 1H-WSe₂ with two Se vacancies, one in each face and as close as they can be (the atom changes)", "Cl atoms through openings in monolayer 1H-WSe₂ (the opening changes)", "Cl atoms through sheets with two chalcogen vacancies, one in each face and as close as they can be (the sheet changes)"], "method": "Plane-wave PAW DFT in VASP 6.6.1, with Gaussian smearing of 0.01 eV, and a correction of the energy for the cell's dipole. Structures, and every value that names no other method, are from r²SCAN+rVV10 on Γ alone, at its own lattice constant. Structures, paths and vibrations are on quicker settings (450 eV, coarser grids and softer datasets), and the values under energies are single points at 500 eV. At each minimum and top the next lower total moment was tried too. So was the next higher, if the free guest and the empty sheet have that much, if moments were opposed, or if the gap for turning a spin was under 1.2 eV. Where a low-lying state had two or more unpaired electrons on separate atoms, one start with those opposed was tried as well. The values of HSE06+D3(BJ), rev-vdW-DF2, RPBE+D3(0) are single points at those structures, from r²SCAN+rVV10's lowest spin state and any of another total within 0.4 eV, and not their own minima or saddles. D3 is added by the library dftd3, with no three-body term. Each value under energies includes the change that r²SCAN+rVV10 gave on a shifted 2×2 k-mesh. The periodic cell is neutral, with one guest, and the sheet free-standing, with no substrate or field. Spin is collinear, with no spin–orbit coupling. Energies are static, with no zero-point or thermal terms, except where they say so.", "search": "The learned potential PET-MAD-S 1.6 proposed the structures: it dropped the atom on up to ten spots of each face (or of one, where they're alike) and put it at 16 random places in the sheet, all within 2.5 Å of the defect's middle, and relaxed 11 ways through, of which 1 had its minima relaxed in DFT. The minima and tops given here were then relaxed in r²SCAN+rVV10, with every atom free and the cell fixed, by our own optimiser. A hop's images were roughly relaxed across it, each with a spring to its proposed place, and its saddle was then converged with no spring. A saddle's order was tested only in the guest's own vibrations. The atom was also dropped into the widest channel in r²SCAN+rVV10 itself, and straight over the potential's best landing if that lay within the sheet and no other drop had reached it. The path is the lowest over all those hops, which may be joined through copies by symmetry. Hops that looked far lower than the highest weren't climbed. No path was tried on which the atom stays behind in place of one of the sheet's, or carries one away, so a lower route may exist.", "lab_check": "This kind missed its only measured barrier: r²SCAN+rVV10 gives 4.2 eV for H through flat graphene, four times the 1.0 eV that one lab infers for it (Sun et al., arXiv:1912.09220), perhaps of another process. H's binding to graphene is within 3% of a value inferred from its lifetime on graphite, and Si's bond in graphene's vacancy within 4% of its imaged length. Six of seven observed sites or moments are right. The exception is H on h-BN, which is seen on B in a thin film, and here rests unbonded. Nothing is checked for the chalcogenides, or for a barrier at a defect.", "known_errors": "The search can miss a lower path or minimum. Two random cases that were searched again, harder and from another seed, gave the same within 1 meV, which is too few to say how often. The cell's size is still untested for atoms. The other functionals are at the main one's lattice constant, so part of their spread is strain. In graphene and h-BN, RPBE gains about 0.8 eV for each Å by which the sheet's bonds lengthen in all, which can be most of a low barrier, and rev-vdW-DF2 a third of that. ", "definitions": "A minimum counts if the guest has pulled none of the sheet's atoms from its place and lies within 3.3 Å of the defect's axis, or else only where no other was found. A landing is the lowest such one that an atom dropped from that side relaxed into, which can lie within the sheet, or any lower one on the paths at over 2.2 Å from the middle on that side, if the way from there has the same top. A barrier is the path's top over that landing, so it leaves out the energy to get away again afterwards. The binding energy is the free atom's and the empty sheet's, less that of the deepest minimum that counts, which needn't lie on the path. A height is over the sheet's middle plane, as that lies about the atom.", "empty_sheet": {"cell": "W27Se52", "lattice_constant_A": 3.304, "faces_are_alike": true, "widest_straight_channel_radius_to_the_nuclei_A": 1.79, "cell_moment_muB": 0, "gap_between_the_cells_levels_at_Γ_eV": {"r²SCAN+rVV10": 1.29, "HSE06+D3(BJ)": 1.69}, "about": "It was relaxed from the lowest form that an earlier search, in our DFT code, had found from starts near the plain cut. One whose atoms have hopped to other sites could be lower.", "largest_move_as_the_opening_relaxed_A": 0.29}, "free_atom_moment_muB": {"r²SCAN+rVV10": 1.0, "HSE06+D3(BJ)": 1.0, "rev-vdW-DF2": 1.0, "RPBE+D3(0)": 1.0}, "energies": {"barrier_from_above_eV": {"r²SCAN+rVV10": 3.21, "HSE06+D3(BJ)": 3.16, "rev-vdW-DF2": 3.14, "RPBE+D3(0)": 3.2}, "binding_energy_eV": {"r²SCAN+rVV10": 3.26, "HSE06+D3(BJ)": 3.58, "rev-vdW-DF2": 3.22, "RPBE+D3(0)": 2.79}, "top_over_the_free_atom_eV": {"r²SCAN+rVV10": -0.04, "HSE06+D3(BJ)": -0.42, "rev-vdW-DF2": -0.08, "RPBE+D3(0)": 0.42}, "deepest_minimum_over_half_a_molecule_of_Cl₂_eV": {"r²SCAN+rVV10": -1.97, "HSE06+D3(BJ)": -2.26, "rev-vdW-DF2": -1.8, "RPBE+D3(0)": -1.49}, "top_over_half_a_molecule_of_Cl₂_eV": {"r²SCAN+rVV10": 1.25, "HSE06+D3(BJ)": 0.9, "rev-vdW-DF2": 1.34, "RPBE+D3(0)": 1.72}, "deepest_minimum_over_an_adatom_on_the_perfect_sheet_eV": {"r²SCAN+rVV10": -2.3, "HSE06+D3(BJ)": -2.65, "rev-vdW-DF2": -2.06, "RPBE+D3(0)": -1.73}, "top_over_an_adatom_on_the_perfect_sheet_eV": {"r²SCAN+rVV10": 0.92, "HSE06+D3(BJ)": 0.51, "rev-vdW-DF2": 1.08, "RPBE+D3(0)": 1.47}}, "agreement": {"barrier_from_above": "The 4 functionals span 0.070 eV (2% of r²SCAN+rVV10's value), and agree on the sign.", "binding_energy": "The 4 functionals span 0.79 eV (24% of r²SCAN+rVV10's value), and agree on the sign.", "top_over_the_free_atom": "The 4 functionals span 0.84 eV (2100% of r²SCAN+rVV10's value), and differ in sign."}, "the_guest's_vibrations_per_cm": {"about": "Harmonic, and negative where imaginary. The sheet is held still, so the top's lowest, which is taken as the one along the path, can be real. Those under about 100, or 200 for H, are within the noise.", "at_the_landing_from_above": [274, 275, 283], "at_the_top": [-136, 333, 468]}, "what_zero_point_energy_would_add_to_the_barrier_eV": 0.0, "rates": {"about": "Passages a second of an atom at the upper landing, by harmonic transition-state theory with no tunnelling: the prefactor times exp(−barrier/kT). The prefactor has only the guest's own vibrations and zero-point energy, with the sheet held still and soft or imaginary modes taken as at least 50 cm⁻¹, so it's rough, by a factor of ten or more. It leaves out getting away on the far side, and the atom's leaving, pairing or etching the sheet by easier ways.", "at_25_C": {"log10_of_the_prefactor_per_s": 12.6, "log10_of_the_rate_per_s": {"r²SCAN+rVV10": -41.7, "HSE06+D3(BJ)": -40.8, "rev-vdW-DF2": -40.5, "RPBE+D3(0)": -41.5}, "spread_in_decades": 1.2}, "at_400_C": {"log10_of_the_prefactor_per_s": 12.6, "log10_of_the_rate_per_s": {"r²SCAN+rVV10": -11.4, "HSE06+D3(BJ)": -11.1, "rev-vdW-DF2": -10.9, "RPBE+D3(0)": -11.4}, "spread_in_decades": 0.5}}, "landing_from_above": {"height_A": 1.72, "nearest_neighbours_A": {"W": [2.44, 2.44, 2.44]}, "moment_in_the_guest's_paw_sphere_muB": 0.0, "guest_bader_charge_e": -0.57, "largest_move_of_a_sheet_atom_A": 0.25, "cell_moment_muB": {"r²SCAN+rVV10": 1.0, "HSE06+D3(BJ)": 1.0, "rev-vdW-DF2": 1.0, "RPBE+D3(0)": 1.0}, "gap_between_the_cells_levels_at_Γ_eV": {"r²SCAN+rVV10": 0.57, "HSE06+D3(BJ)": 1.02}}, "top_of_the_path": {"height_A": 0.49, "nearest_neighbours_A": {"W": [2.28, 2.32, 2.32]}, "moment_in_the_guest's_paw_sphere_muB": 0.05, "guest_bader_charge_e": -0.68, "largest_move_of_a_sheet_atom_A": 1.02, "sheet_bonds_opened": ["W–W from 2.80 to 4.25 Å", "W–W from 2.80 to 4.25 Å"], "cell_moment_muB": {"r²SCAN+rVV10": 1.0, "HSE06+D3(BJ)": 1.0, "rev-vdW-DF2": 1.0, "RPBE+D3(0)": 1.0}, "largest_opposed_moments_in_the_atoms'_spheres_muB": {"r²SCAN+rVV10": [0.23, -0.21], "HSE06+D3(BJ)": [0.27, -0.25]}, "gap_between_the_cells_levels_at_Γ_eV": {"r²SCAN+rVV10": 0.28, "HSE06+D3(BJ)": 0.64}, "energy_of_deforming_the_sheet_alone_eV": 4.08}, "path": {"about": "From above to below, in r²SCAN+rVV10 on the quicker settings and the coarser mesh. Energies count from the landing from above, and the images' include the smearing's entropy. Images are only roughly relaxed, on springs, and can lie a few per cent over a saddle. Of two humps in a hop that mirror each other only one was climbed.", "steps": [{"minimum_eV": 0.0, "height_A": 1.72, "nearest_neighbours_A": {"W": [2.44, 2.44, 2.44]}}, {"hop": "climbed", "top_eV": 3.02, "images_height_A": [1.72, 1.39, 1.1, 0.49, 0.26, -0.26, -0.72, -1.11, -1.41, -1.73], "images_eV": [0.0, 0.5, 1.74, 3.02, 2.86, 2.86, 2.89, 1.67, 0.46, 0.0], "images_cell_moment_muB": [1.0, 1.0, 1.0, 1.0, 1.0, 1.0, 1.0, 1.0, 1.0, 1.0]}, {"minimum_eV": 0.0, "height_A": -1.72, "nearest_neighbours_A": {"W": [2.44, 2.44, 2.44]}}], "crosses_this_far_from_the_axis_A": 0.5}, "structures": {"about": "Cartesian positions in Å, from r²SCAN+rVV10, of the guest and then of 24 of the sheet's atoms about its way.", "cell": [[14.869, 8.585, 0.0], [-14.869, 8.585, 0.0], [0.0, 0.0, 17.0]], "empty": ["W 3.25 -1.88 0.00", "W 1.40 0.81 0.00", "Se 3.16 0.02 1.65", "Se 3.16 0.02 -1.65", "W 4.90 0.95 0.00", "W -1.40 0.81 0.00", "W -3.28 3.76 0.00", "Se -1.60 2.73 1.65", "Se -1.60 2.73 -1.65", "W 0.00 3.75 0.00", "Se 1.60 2.73 1.65", "Se 1.60 2.73 -1.65", "W 3.28 3.76 0.00", "W -1.62 -4.72 0.00", "W -3.25 -1.88 0.00", "Se -1.56 -2.75 1.65", "Se -1.56 -2.75 -1.65", "W 1.62 -4.72 0.00", "W 0.00 -1.62 0.00", "Se 1.56 -2.75 1.65", "Se 1.56 -2.75 -1.65", "W -4.90 0.95 0.00", "Se -3.16 0.02 1.65", "Se -3.16 0.02 -1.65"], "landing_from_above": ["Cl -0.04 0.01 1.76", "W 3.28 -1.90 0.04", "W 1.53 0.80 0.07", "Se 3.28 0.01 1.70", "Se 3.19 -0.02 -1.63", "W 4.92 0.95 0.00", "W -1.58 0.93 0.12", "W -3.30 3.80 0.01", "Se -1.67 2.87 1.72", "Se -1.62 2.76 -1.62", "W -0.02 3.77 0.03", "Se 1.65 2.80 1.67", "Se 1.59 2.71 -1.60", "W 3.29 3.78 0.00", "W -1.63 -4.74 0.00", "W -3.27 -1.87 0.03", "Se -1.61 -2.83 1.67", "Se -1.55 -2.74 -1.60", "W 1.64 -4.74 0.00", "W 0.09 -1.75 0.08", "Se 1.64 -2.86 1.71", "Se 1.61 -2.76 -1.64", "W -4.94 0.96 0.01", "Se -3.31 0.01 1.71", "Se -3.19 0.03 -1.61"], "top_of_the_path": ["Cl -0.35 0.20 0.51", "W 3.43 -1.98 0.01", "W 1.89 0.54 0.03", "Se 3.45 -0.12 1.76", "Se 3.41 -0.12 -1.74", "W 4.99 0.90 0.00", "W -2.28 1.32 0.02", "W -3.30 3.96 0.01", "Se -1.75 3.03 1.79", "Se -1.71 2.97 -1.76", "W -0.14 3.80 0.02", "Se 1.56 2.64 1.60", "Se 1.51 2.58 -1.55", "W 3.24 3.72 0.00", "W -1.60 -4.67 0.00", "W -3.36 -1.78 0.02", "Se -1.51 -2.67 1.60", "Se -1.48 -2.60 -1.55", "W 1.72 -4.77 0.00", "W 0.48 -1.91 0.03", "Se 1.83 -2.93 1.76", "Se 1.81 -2.89 -1.74", "W -5.08 0.88 0.01", "Se -3.50 0.00 1.79", "Se -3.42 -0.01 -1.76"]}, "run_times": ["r²SCAN+rVV10 relaxations of the perfect sheet's unit in VASP, at eight lattice constants (3 atoms): 619 s on 32 vCPUs (AMD EPYC).", "r²SCAN+rVV10 relaxation in VASP, with any trials of other spin states, 6 runs (79 to 80 atoms): 591 to 15,216 s each on 32 vCPUs (AMD EPYC, Intel Xeon).", "a search for resting places and paths, by the learned potential PET-MAD-S 1.6 (80 atoms): 1,187 s on 8 vCPUs (AMD EPYC).", "r²SCAN+rVV10 relaxation of one image across its path, in VASP, 8 runs (80 atoms): 2,704 to 10,986 s each on 16 vCPUs (AMD EPYC, Intel Xeon).", "r²SCAN+rVV10 search for a saddle in VASP, with the guest's vibrations and any trials of other spin states there (80 atoms): 6,988 s on 32 vCPUs (AMD EPYC).", "single points in VASP, with any trials of other spin states, by r²SCAN+rVV10, rev-vdW-DF2, RPBE+D3(0), 4 runs (1 to 80 atoms): 777 to 38,293 s each on 16 vCPUs (AMD EPYC, Intel Xeon).", "single points in VASP, with any trials of other spin states, by r²SCAN+rVV10, HSE06+D3(BJ), 3 runs (79 to 80 atoms): 3,016 to 14,201 s each on 32 vCPUs (AMD EPYC, Intel Xeon).", "single points in VASP, with any trials of other spin states, by r²SCAN+rVV10 (79 atoms): 6,958 s on 16 vCPUs (Intel Xeon).", "the guest's vibrations by finite differences, in r²SCAN+rVV10, in VASP (80 atoms): 2,969 s on 16 vCPUs (AMD EPYC).", "single points of the free guest in VASP, with no result as it ran out of memory: 383 s on 8 vCPUs (Intel Xeon).", "single points in VASP, with any trials of other spin states, by r²SCAN+rVV10, HSE06+D3(BJ), 2 runs (1 to 2 atoms): 269 to 726 s each on 8 vCPUs (AMD EPYC).", "single points in VASP, with any trials of other spin states, by r²SCAN+rVV10 (1 atoms): 139 s on 8 vCPUs (AMD EPYC).", "r²SCAN+rVV10 relaxation in VASP, with any trials of other spin states (2 atoms): 203 s on 8 vCPUs (Intel Xeon).", "single points in VASP, with any trials of other spin states, by r²SCAN+rVV10, rev-vdW-DF2, RPBE+D3(0) (2 atoms): 300 s on 8 vCPUs (AMD EPYC)."]}